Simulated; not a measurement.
{"formula": "CuFe2Rh3S8", "space_group": "R3m", "property": "relaxed structure and formation energy", "method": {"name": "r²SCAN", "program": "dft", "known_error": "On compounds other than oxides and halides in our tests, it missed measured formation enthalpies by 0.06 eV per atom and volumes by 1.6% on average. Its competing phases and elements may have used one too. Put on one zero, their energies agreed within 0.13 meV per atom in nine of ten, but about one magnetic run in fifty ended in another state."}, "notes": ["The hull is built from a list of measured and predicted phases of these elements, in the same method. Most of those were relaxed by a learned potential and then loosely by DFT, which in a few left the potential's cell as it was.", "In our tests the cohesive energies of 22 transition metals missed by 0.4 eV per atom on average, and a compound carries its elements' errors in proportion.", "A label such as Fe1 counts that element's sites, in the structure's order.", "Our list of phases has no other structure of this formula, so none was compared.", "r²SCAN's large moments can open a gap in a chalcogenide or pnictide of Fe, Co or Ni that is really a metal, as FeSe is, though a real gap may also be over twice as wide.", "r²SCAN can choose the wrong magnetic order, or give one to a crystal that really has none."], "caution": "Some of these results are doubtful; see the notes after them.", "values": {"formation_energy_eV_per_atom": -0.584, "energy_above_hull_meV_per_atom": 11, "cohesive_energy_eV_per_atom": 4.38, "band_gap_eV": 0.33, "gap_is_direct": false, "least_direct_gap_eV": 0.5, "density_g_per_cm3": 5.15, "volume_Å3_per_atom": 17.04, "magnetic_order": "ferrimagnetic", "kind_of_order_is_decided_in_this_method": true, "net_moment_μB_per_formula_unit": 0.0, "dimensions_of_bonding": 3, "is_polar": true, "nearest_neighbours_Å": {"Cu–S": 2.25, "Fe–S": 2.27, "Rh–S": 2.36}, "neighbours": {"Cu": "4 S (3 at 2.25 and 1 at 2.27 Å) [CuS₄ tetrahedron]", "Fe1": "4 S (3 at 2.27 and 1 at 2.32 Å) [FeS₄ tetrahedron, angles 106 to 113°]", "Fe2": "6 S (3 at 2.30 and 3 at 2.53 Å) [FeS₆ octahedron, uneven bonds, angles 80 to 95°]", "Rh": "6 S (3 at 2.36, 1 at 2.39 and 2 at 2.40 Å) [RhS₆ octahedron, angles 84 to 96°]", "S1": "1 Fe at 2.32 Å and 3 Rh at 2.39 Å", "S2": "1 Cu at 2.27 Å and 3 Rh at 2.36 Å", "S3": "1 Cu at 2.25 Å, 1 Fe at 2.30 Å and 2 Rh at 2.36 Å", "S4": "2 Fe at 2.27 and 2.53 Å and 2 Rh at 2.40 Å"}, "shortest_distances_of_other_pairs_Å": {"Fe–Rh": 3.21, "Rh–Rh": 3.5}, "lowest_mixture_of_other_formulas": [{"formula": "CuFeRh4S8", "space_group": "F-43m", "share_of_atoms": 0.75, "formation_energy_eV_per_atom": -0.612, "structure_is_from": "the Materials Project"}, {"formula": "CuFe2S3", "space_group": "Pnma", "share_of_atoms": 0.107, "formation_energy_eV_per_atom": -0.56, "structure_is_from": "the Materials Project"}, {"formula": "FeS2", "space_group": "Pnnm", "share_of_atoms": 0.089, "formation_energy_eV_per_atom": -0.518, "structure_is_from": "the Materials Project"}, {"formula": "Fe4S5", "space_group": "P4/n", "share_of_atoms": 0.054, "formation_energy_eV_per_atom": -0.563, "structure_is_from": "Alexandria"}], "energy_above_that_mixture_meV_per_atom": 11}, "structure": {"cell": {"a": 7.048, "c": 16.638}, "sites": [["Cu", "3a", 0, 0, 0], ["Fe", "3a", 0, 0, 0.2424], ["Fe", "3a", 0, 0, 0.6398], ["Rh", "9b", 0.168, 0.832, 0.4563], ["S", "3a", 0, 0, 0.3821], ["S", "3a", 0, 0, 0.8636], ["S", "9b", 0.1601, 0.8399, 0.7129], ["S", "9b", 0.1785, 0.8215, 0.205]], "relaxed_in": "r²SCAN", "before_relaxation": {"source": "a calculated one from the Alexandria database", "space_group": "R3m", "cell": {"a": 7.046, "c": 16.381}, "sites": [["Cu", "3a", 0, 0, 0], ["Fe", "3a", 0, 0, 0.2396], ["Fe", "3a", 0, 0, 0.5973], ["Rh", "9b", 0.1668, 0.8332, 0.4517], ["S", "3a", 0, 0, 0.3755], ["S", "3a", 0, 0, 0.8603], ["S", "9b", 0.1499, 0.8501, 0.7012], ["S", "9b", 0.1685, 0.8315, 0.1974]]}}, "notes_on_the_results": {"notes": ["DFT reaches this structure both by itself and after a learned potential has taken the relaxation's first steps. No distortion of lower symmetry was looked for, except any that an order of spins or orbitals brings, so the crystal may be unstable against one.", "The crystal's relaxation moved far from the starting structure.", "Through its 4 S, Cu shares corners with 3 Fe and 9 Rh. Through its 4 S, Fe1 shares corners with 3 Fe (Fe–S–Fe 122°) and 9 Rh. Through its 6 S, Fe2 shares edges with 6 Rh, and corners with 3 Cu and 3 Fe (Fe–S–Fe 122°). Through its 6 S, Rh shares edges with 2 Fe and 4 Rh, and corners with 3 Cu and 3 Fe.", "The formation energy is relative to fcc Cu, ferromagnetic bcc Fe, fcc Rh and orthorhombic S₈.", "The FeS₂ in the mixture lies 11 meV per atom below its usual form, which is in space group Pa-3 (COD 7700358).", "The band gap is indirect, from a point near k = (0.08, 0.04, 0.04) to a point near k = (0.06, 0.47, 1). Both edges of the gap belong to the spin of the negative moments. The least direct gap within one spin lies at a point near k = (0.14, 0.43, 1). Here k is in the reciprocal axes of the conventional cell."]}, "run_times": {"relaxation_and_ground_state": ["The learned potential PET-OMat, first guess at the structure, which DFT may not use (14 atoms): 9 s on 4 vCPUs (Intel Xeon).", "r²SCAN single point, 3 runs (14 atoms, spin-polarised): from 47 s (50 k-points) to 3.8 min (108 k-points, light settings) on 4 vCPUs (AMD EPYC), summing to 5.7 min.", "r²SCAN single point, 7 runs (spin-polarised): from 37 s (28 atoms, 108 k-points, light settings) to 5.6 min (14 atoms, 7×7×7 k-mesh) on 16 vCPUs (AMD EPYC), summing to 17 min.", "r²SCAN relaxation, 3 runs (14 atoms, spin-polarised): from 2.1 min (4×4×4 k-mesh, 7 steps) to 3.2 min (6×6×6 k-mesh, 6 steps) on 16 vCPUs (AMD EPYC), summing to 7.5 min.", "r²SCAN relaxation (28 atoms, 96 k-points, spin-polarised, 5 steps): 12 min on 32 vCPUs (AMD EPYC).", "r²SCAN single point, 8 runs (14 atoms): from 16 s (6×6×6 k-mesh, light settings) to 36 s (80 k-points, spin-polarised, light settings) on 4 vCPUs (AMD EPYC), summing to 3.4 min.", "r²SCAN single point, 37 runs (spin-polarised): from 12 s (14 atoms, 6×6×6 k-mesh, light settings) to 89 s (28 atoms, 108 k-points, light settings) on 16 vCPUs (AMD EPYC), summing to 23 min.", "r²SCAN relaxation, 13 runs (spin-polarised): from 20 s (28 atoms, 49 k-points, 5 steps) to 2.4 min (28 atoms, 96 k-points, 5 steps) on 16 vCPUs (AMD EPYC), summing to 12 min.", "r²SCAN relaxation, with its SCF unconverged (28 atoms, 96 k-points, spin-polarised): 4.2 min on 16 vCPUs (AMD EPYC).", "r²SCAN single point with band energies, 3 runs (14 atoms, 196 k-points, spin-polarised): from 16 s (bands at 8 k-points) to 27 s (bands at 42 k-points) on 16 vCPUs (AMD EPYC), summing to 69 s.", "Together these used 25 vCPU-hours."]}}